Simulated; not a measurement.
{"formula": "CaCoTeO6", "space_group": "Cc", "property": "orbital make-up of the electronic states", "method": {"name": "r²SCAN+U (U = 2.3 eV on Co), with Löwdin's projections of the states", "program": "our DFT code", "known_error": "In our tests on eleven compounds of Cr to Ni, VASP's U, which acts on other orbitals than our DFT code's, gave the d states 1 to 9 points more of the valence edge, in one made the lowest empty state another band's, and moved the d states' centre up by up to 0.4 eV and the anion's p down by up to 0.6 in the five where those were compared, while another choice of orbitals often changes a share by 10 to 60% of itself."}, "notes": ["Our DFT code projects the states on free atoms' orbitals, made orthogonal by Löwdin's method, and our own script averages over energy, so counts and shares are approximate.", "A shell's centre is the mean energy of the middle 80% of its filled states, over all its element's atoms, and its marks are the means around their 10% and 90% points. Its count includes its share of the bonds, so a formally empty shell has one too.", "What a shell has below the lowest energy that is counted, as in the 2s bands of N, O and F, is left out, so its count can be short.", "Energies are from the valence-band top, and states are counted down to −12 eV, or −17 for Te 5s. A shell may have gaps between its marks, so its centre is a mean and needn't be a level. Weight in a distant band can pull a mark far out, and the centre too.", "The U lowers the filled states of the shell that it acts on and raises the empty ones, so these figures depend on its size.", "The shares of the highest filled and the lowest empty state are means over any states that are degenerate with them. Those within 0.3 eV can differ, since a flatter band nearby can outweigh that state.", "The rest of the states lies in shells that aren't named, such as most elements' outer s, or in no orbital, as between the atoms. Most metals' empty p shells aren't projected on, so their neighbours' counts and shares take in part of that weight.", "The empty d shell of Ca is projected on for the shares, and not for the counts.", "The d shell of Ca is wide enough to take in part of the neighbours' states, so its weight in the filled states can be too high.", "These states are calculated without spin–orbit coupling, which would split Te 5p.", "The remaining notes are on the crystal's structure and ground state.", "The crystal's structure is within 0.1 Å of space group P-31c.", "In our tests on oxides, the gap in r²SCAN with a U missed measured ones by 0.5 eV on average, and was about as often too wide as too narrow.", "r²SCAN+U can choose the wrong magnetic order, or give one to a crystal that really has none.", "With a U, an order of the d orbitals can distort a crystal far more than it really does."], "caution": "The crystal's structure or ground state is in some doubt; see the notes after the results.", "values": {"filled_shells": {"Co 3d": {"electrons_per_atom": 6.9, "centre_eV": -3.29, "lower_mark_eV": -5.7, "upper_mark_eV": -0.6}, "Te 5s": {"electrons_per_atom": 0.7, "centre_eV": -9.15, "lower_mark_eV": -9.4, "upper_mark_eV": -7.1}, "Te 5p": {"electrons_per_atom": 1.2, "centre_eV": -5.2, "lower_mark_eV": -6.0, "upper_mark_eV": -2.6}, "O 2p": {"electrons_per_atom": 5.0, "centre_eV": -2.48, "lower_mark_eV": -5.5, "upper_mark_eV": -0.6}}, "shares_within_0.3_eV_of_the_valence_band_top_percent": {"O 2p": 76, "Co 3d": 22, "Ca 3d": 1, "the rest": 1}, "shares_within_0.3_eV_of_the_conduction_band_bottom_percent": {"Co 3d": 77, "O 2p": 21, "Ca 3d": 1, "Te 5p": 1, "Te 5s": 1, "the rest": 1}, "shares_of_the_highest_filled_state_percent": {"O 2p": 73, "Co 3d": 26, "the rest": 1}, "shares_of_the_lowest_empty_state_percent": {"Co 3d": 79, "O 2p": 18, "Te 5p": 1, "Ca 3d": 1, "Te 5s": 1, "the rest": 1}, "other_spins_edge_below_the_valence_band_top_eV": 0.14, "other_spins_edge_above_the_conduction_band_bottom_eV": 0.34, "top_and_bottom_have_opposite_spins": false}, "structure": {"cell": {"a": 4.982, "b": 8.687, "c": 10.159, "beta": 90.33}, "sites": [["Ca", "4a", 0, 0.0019, 0], ["Co", "4a", 0.0031, 0.3351, 0.75], ["Te", "4a", 0.4964, 0.1656, 0.75], ["O", "4a", 0.1223, 0.4924, 0.6456], ["O", "4a", 0.1791, 0.1863, 0.6444], ["O", "4a", 0.187, 0.1859, 0.1463], ["O", "4a", 0.3012, 0.3158, 0.8546], ["O", "4a", 0.3172, 0.3121, 0.3536], ["O", "4a", 0.3703, 0.0018, 0.3558]], "relaxed_in": "r²SCAN+U (U = 2.3 eV on Co)", "starting_structure": "a calculated one from the Alexandria database"}, "ground_state": {"method": "r²SCAN+U", "program": "our DFT code", "energy_above_hull_meV_per_atom": 7, "magnetic_order": "ferromagnetic", "kind_of_order_is_decided_in_this_method": false}, "notes_on_the_results": {"notes": ["The remaining notes are on the crystal's structure and ground state.", "The crystal's relaxation began in space group P-31c with 18 atoms in the primitive cell, and didn't keep that symmetry.", "The magnetic order is undecided, since the lowest states are too close to rank with confidence.", "The gap depends on the order: in r²SCAN+U and on the same k-points, another state, with opposed spins and no net moment, has a gap that is 0.07 eV wider.", "The electrons with a U may settle in several states, and this is the lowest that a search found in this cell."]}, "run_times": {"this_property": ["Our DFT code, r²SCAN+U single point with density of states, 2 runs (18 atoms, 108 k-points, 1,014-point k-mesh for the density of states, spin-polarised): 2.3 to 2.5 min each on 16 vCPUs (AMD EPYC).", "Of these, the runs added for the analysis of the shells (methods run: r²SCAN+U) used 37 vCPU-minutes.", "Of these, the runs added for the analysis of the band edges (methods run: r²SCAN+U) used 39 vCPU-minutes.", "A calculation may also rest on runs that weren't added for it."]}}